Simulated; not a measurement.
{"material": "amorphous P₀.₆Si₀.₄O₁.₆₇N₀.₄₂ on Si", "family": "amorphous insulators on silicon, germanium and other cubic channels", "design": {"channel": "Si", "host": "P", "guest": "Si", "share": 0.4, "nitrogen": 0.2}, "what": "one periodic stack of amorphous P₀.₆Si₀.₄O₁.₆₇N₀.₄₂ and Si(001), with two interfaces", "formula": "N20O78P24Si104", "method": "A stack is periodic, with two abrupt interfaces on Si(001), and has no native oxide, interlayer, hydrogen or fixed charge. The insulator has just enough extra anions to take the electrons of the faces' cut bonds. The insulator was melted and quenched between the faces by the learned potential PET-MAD, with every mass set to 25 u, under restraints that keep the channel whole, its back bonds free of anions, the anions apart and the film unpolarised. Then r²SCAN relaxed it for up to about eight steps at one k-point, with the channel's inner planes held, and lined up the two sides by the potentials at their atoms. The insulator's edges are medians over 4 cells of the glass alone, which PET-MAD quenched and r²SCAN relaxed. They are from PBE0 with 1/ε∞ of exact exchange, in one snapshot of PET-MAD's zero-point and 300 K vibrations. The channel's edges are HSE06's at r²SCAN's lattice, with the valence edge raised as spin–orbit coupling raises r²SCAN's. The code is our DFT code, but for the channel's lattice and spin–orbit shift and the glass's ε∞, which are VASP's.", "check_against_measurements": {"summary": "This method failed its check, against internal photoemission from one group on 12 channels and photoemission from seven groups on silicon. Between channels, a change in the insulator's conduction edge over the channel's valence edge was 0.68 eV off (root mean square), where 0.5 was allowed and predicting no change gives 0.70. A change of insulator was 0.69 eV off for electrons, against 0.64, and 0.87 for holes, against 0.92. Without silica, both were about twice as far off as predicting no change. Against internal photoemission, the conduction edges of insulators other than silica lay 0.5 eV too low on silicon, on average, and 0.5 eV too high on germanium. Barriers for holes were 0.7 eV too high on average, and Al₂O₃'s and HfO₂'s on silicon 0.9 to 2.3 eV too high. Nine of the alloy channels weren't compared, SiGe among them. The channel's gap, which the barrier for electrons subtracts, is unchecked, as are the density, the permittivity and the bonds.", "properties": {}}, "caveats": ["The potential feels no long-range field, and it sets where the ions near the interface end up, and so the interface's dipole. Melting eight pairs again in r²SCAN moved their mean barriers by up to 0.7 eV, and the standard errors leave that out.", "A stack has a gap if r²SCAN gives it over 0.3 eV at its one k-point. The others are averaged in, and the mean is unsound if they are the majority.", "By our own rule, a cell is partly crystallised if its cations' strongest Bragg peak is over half a perfect crystal's. Glassy ones have 0.15 to 0.4 of it, and some lie between.", "The hybrid's gaps of these glasses can miss those of real films by about 2 eV either way. Silica's is 9.9 eV against a measured 8.9 (Afanas'ev and Stesmans, 2000)."], "this_stack": {"electron_barrier_ev": null, "hole_barrier_ev": null, "r2scan_gap_at_one_k_point_ev": 0.056}, "mean_of_all_stacks": {"electron_barrier_ev": null, "hole_barrier_ev": null, "percent_with_a_gap": 20.0}, "partly_crystallised": false, "strongest_bragg_peak_of_the_cations": 0.247, "mean_atom_of_the_channel_faces": {"bonds_to_insulator_anions": 2.0, "bonds_to_insulator_cations": 0.062, "bonds_along_the_face": 0.0, "share_with_under_four_bonds": 0.062}, "largest_force_left_ev_angstrom": 0.048, "quench_ps": 13.8, "structure_from_learned_potential": {"lattice_angstrom": [[10.88, 0.0, 0.0], [0.0, 10.88, 0.0], [0.0, 0.0, 33.368]], "sites_fractional": [["Si", 0.017, 0.0216, 0.4029], ["Si", 0.2243, 0.2055, 0.3911], ["Si", 0.0326, 0.5381, 0.4067], ["Si", 0.2314, 0.739, 0.4032], ["Si", 0.577, 0.0025, 0.4261], ["Si", 0.706, 0.2374, 0.41], ["Si", 0.5099, 0.5428, 0.408], ["Si", 0.7319, 0.7278, 0.4064], ["Si", 0.1252, 0.3804, 0.3669], ["Si", 0.3941, 0.1063, 0.3691], ["Si", 0.122, 0.8782, 0.3633], ["Si", 0.3736, 0.6346, 0.3632], ["Si", 0.615, 0.3875, 0.3696], ["Si", 0.865, 0.1359, 0.3696], ["Si", 0.6235, 0.8784, 0.3688], ["Si", 0.8777, 0.6242, 0.366], ["Si", 0.9966, 0.2523, 0.327], ["Si", 0.2521, 0.0043, 0.3259], ["Si", 0.9966, 0.7513, 0.3249], ["Si", 0.2533, 0.4993, 0.3255], ["Si", 0.4965, 0.2521, 0.3277], ["Si", 0.7508, 0.0011, 0.3274], ["Si", 0.503, 0.7565, 0.3255], ["Si", 0.7489, 0.4988, 0.3269], ["Si", 0.125, 0.125, 0.2853], ["Si", 0.375, 0.375, 0.2853], ["Si", 0.125, 0.625, 0.2853], ["Si", 0.375, 0.875, 0.2853], ["Si", 0.625, 0.125, 0.2853], ["Si", 0.875, 0.375, 0.2853], ["Si", 0.625, 0.625, 0.2853], ["Si", 0.875, 0.875, 0.2853], ["Si", 0.0, 0.0, 0.2445], ["Si", 0.25, 0.25, 0.2445], ["Si", 0.0, 0.5, 0.2445], ["Si", 0.25, 0.75, 0.2445], ["Si", 0.5, 0.0, 0.2445], ["Si", 0.75, 0.25, 0.2445], ["Si", 0.5, 0.5, 0.2445], ["Si", 0.75, 0.75, 0.2445], ["Si", 0.125, 0.375, 0.2038], ["Si", 0.375, 0.125, 0.2038], ["Si", 0.125, 0.875, 0.2038], ["Si", 0.375, 0.625, 0.2038], ["Si", 0.625, 0.375, 0.2038], ["Si", 0.875, 0.125, 0.2038], ["Si", 0.625, 0.875, 0.2038], ["Si", 0.875, 0.625, 0.2038], ["Si", 0.0, 0.25, 0.163], ["Si", 0.25, 0.0, 0.163], ["Si", 0.0, 0.75, 0.163], ["Si", 0.25, 0.5, 0.163], ["Si", 0.5, 0.25, 0.163], ["Si", 0.75, 0.0, 0.163], ["Si", 0.5, 0.75, 0.163], ["Si", 0.75, 0.5, 0.163], ["Si", 0.125, 0.125, 0.1223], ["Si", 0.375, 0.375, 0.1223], ["Si", 0.125, 0.625, 0.1223], ["Si", 0.375, 0.875, 0.1223], ["Si", 0.625, 0.125, 0.1223], ["Si", 0.875, 0.375, 0.1223], ["Si", 0.625, 0.625, 0.1223], ["Si", 0.875, 0.875, 0.1223], ["Si", 0.0041, 0.9925, 0.0798], ["Si", 0.2604, 0.2429, 0.0837], ["Si", 0.9935, 0.5052, 0.0833], ["Si", 0.2564, 0.7476, 0.0786], ["Si", 0.5001, 0.9993, 0.0811], ["Si", 0.7575, 0.2441, 0.0807], ["Si", 0.5016, 0.496, 0.08], ["Si", 0.7525, 0.7531, 0.0821], ["Si", 0.1223, 0.3669, 0.0516], ["Si", 0.3818, 0.1258, 0.0385], ["Si", 0.1348, 0.8765, 0.0361], ["Si", 0.3751, 0.6129, 0.036], ["Si", 0.6432, 0.3807, 0.0408], ["Si", 0.8712, 0.1058, 0.0382], ["Si", 0.6234, 0.8711, 0.0419], ["Si", 0.8825, 0.6391, 0.0407], ["Si", 0.0197, 0.2316, 0.01], ["Si", 0.2357, 0.0313, 0.9962], ["Si", 0.0399, 0.7194, 0.9973], ["Si", 0.2157, 0.4906, 0.0043], ["Si", 0.5399, 0.2312, 0.0033], ["Si", 0.7263, 0.9969, 0.9953], ["Si", 0.529, 0.7236, 0.0007], ["Si", 0.7392, 0.542, 0.9994], ["Si", 0.9992, 0.2836, 0.8788], ["N", 0.0816, 0.7221, 0.8727], ["O", 0.7738, 0.2938, 0.9621], ["O", 0.1368, 0.2383, 0.7823], ["O", 0.8797, 0.1481, 0.5549], ["Si", 0.0092, 0.652, 0.6388], ["O", 0.2747, 0.0646, 0.8782], ["O", 0.1407, 0.6715, 0.6616], ["P", 0.2394, 0.1453, 0.7646], ["O", 0.5423, 0.2988, 0.9565], ["P", 0.9092, 0.8423, 0.7823], ["O", 0.7961, 0.9919, 0.8891], ["P", 0.6562, 0.2201, 0.9415], ["O", 0.4578, 0.4349, 0.6327], ["O", 0.9087, 0.3739, 0.5725], ["O", 0.9008, 0.3712, 0.9025], ["O", 0.8849, 0.71, 0.7675], ["O", 0.2274, 0.8767, 0.8335], ["O", 0.0592, 0.3322, 0.4918], ["N", 0.3206, 0.3649, 0.4969], ["P", 0.6964, 0.3388, 0.497], ["O", 0.9529, 0.4804, 0.4426], ["P", 0.1967, 0.7345, 0.6988], ["Si", 0.3198, 0.9927, 0.8373], ["O", 0.7316, 0.0047, 0.4402], ["O", 0.0321, 0.5509, 0.6055], ["O", 0.7596, 0.9044, 0.9566], ["N", 0.4872, 0.9677, 0.462], ["O", 0.8259, 0.9458, 0.5053], ["O", 0.824, 0.5035, 0.7351], ["O", 0.2368, 0.392, 0.9648], ["N", 0.6372, 0.1194, 0.9788], ["N", 0.0072, 0.3304, 0.9692], ["N", 0.7379, 0.7709, 0.6332], ["N", 0.8347, 0.9279, 0.5821], ["Si", 0.0257, 0.466, 0.567], ["N", 0.2942, 0.976, 0.9498], ["O", 0.1219, 0.6785, 0.7363], ["P", 0.7351, 0.667, 0.6665], ["O", 0.6257, 0.6317, 0.422], ["O", 0.2405, 0.9817, 0.4848], ["O", 0.0151, 0.0834, 0.6929], ["O", 0.4554, 0.9376, 0.8396], ["N", 0.3363, 0.7233, 0.7016], ["O", 0.5161, 0.7058, 0.8375], ["O", 0.1526, 0.3918, 0.5599], ["P", 0.3472, 0.8293, 0.944], ["O", 0.481, 0.0742, 0.9127], ["N", 0.2674, 0.9399, 0.564], ["O", 0.1558, 0.0326, 0.7545], ["O", 0.2026, 0.1712, 0.5308], ["Si", 0.7615, 0.6391, 0.749], ["O", 0.1238, 0.2762, 0.9057], ["O", 0.3088, 0.0945, 0.8025], ["N", 0.661, 0.5537, 0.6488], ["O", 0.4121, 0.7333, 0.5748], ["O", 0.8451, 0.774, 0.9007], ["Si", 0.501, 0.8222, 0.8672], ["O", 0.0973, 0.4665, 0.7829], ["O", 0.7968, 0.7894, 0.4486], ["O", 0.5057, 0.4874, 0.8119], ["N", 0.7852, 0.1577, 0.6812], ["P", 0.5422, 0.612, 0.8022], ["O", 0.4232, 0.5116, 0.4469], ["N", 0.1337, 0.6388, 0.4207], ["O", 0.3047, 0.208, 0.9359], ["O", 0.1094, 0.5876, 0.9922], ["O", 0.5682, 0.3939, 0.4829], ["Si", 0.9569, 0.443, 0.4894], ["P", 0.9029, 0.0913, 0.6602], ["P", 0.4846, 0.7136, 0.5328], ["O", 0.4486, 0.5562, 0.5213], ["P", 0.7462, 0.2823, 0.6615], ["O", 0.256, 0.7436, 0.9603], ["N", 0.1421, 0.1603, 0.9831], ["O", 0.6828, 0.6262, 0.7908], ["P", 0.8466, 0.8567, 0.6212], ["O", 0.5866, 0.1452, 0.409], ["N", 0.6988, 0.7083, 0.7105], ["Si", 0.4082, 0.6118, 0.7266], ["O", 0.82, 0.8996, 0.8088], ["N", 0.6184, 0.8372, 0.8963], ["O", 0.3167, 0.1962, 0.7337], ["O", 0.0377, 0.4548, 0.7043], ["O", 0.4977, 0.514, 0.7041], ["O", 0.739, 0.2726, 0.615], ["O", 0.3146, 0.8208, 0.4321], ["O", 0.7315, 0.2589, 0.4581], ["O", 0.9929, 0.5377, 0.5246], ["P", 0.9209, 0.0485, 0.9031], ["P", 0.9089, 0.4862, 0.697], ["O", 0.0422, 0.9913, 0.5311], ["O", 0.0072, 0.767, 0.9531], ["Si", 0.1905, 0.0216, 0.53], ["P", 0.1427, 0.3579, 0.8094], ["P", 0.8842, 0.3746, 0.9488], ["O", 0.6848, 0.206, 0.8994], ["N", 0.3685, 0.7869, 0.51], ["P", 0.1717, 0.2711, 0.9502], ["O", 0.4705, 0.8247, 0.9674], ["P", 0.4283, 0.4523, 0.4909], ["P", 0.2853, 0.7996, 0.5551], ["O", 0.8685, 0.946, 0.6597], ["O", 0.8386, 0.5032, 0.9604], ["Si", 0.9956, 0.7927, 0.9059], ["O", 0.479, 0.6759, 0.7652], ["O", 0.8485, 0.3818, 0.6701], ["N", 0.6322, 0.6313, 0.9812], ["N", 0.8899, 0.6117, 0.6703], ["Si", 0.182, 0.5812, 0.7679], ["O", 0.2009, 0.6651, 0.8092], ["O", 0.9549, 0.9571, 0.4436], ["O", 0.9747, 0.785, 0.621], ["O", 0.0414, 0.8278, 0.8024], ["O", 0.0221, 0.3423, 0.8358], ["Si", 0.3575, 0.8959, 0.4725], ["P", 0.7432, 0.8705, 0.9106], ["Si", 0.0641, 0.9744, 0.7209], ["O", 0.9521, 0.1447, 0.87], ["P", 0.3486, 0.0824, 0.918], ["Si", 0.1899, 0.3148, 0.5198], ["O", 0.946, 0.9176, 0.7444], ["P", 0.134, 0.7683, 0.8327], ["O", 0.1238, 0.123, 0.4156], ["N", 0.6878, 0.2795, 0.5379], ["O", 0.2554, 0.3725, 0.8322], ["O", 0.8027, 0.4355, 0.4939], ["Si", 0.9038, 0.0037, 0.5472], ["O", 0.9175, 0.1032, 0.9434], ["P", 0.5514, 0.4693, 0.6618], ["O", 0.1846, 0.7096, 0.5583], ["O", 0.3781, 0.8095, 0.8988], ["O", 0.1419, 0.8691, 0.6974], ["O", 0.0172, 0.944, 0.8988], ["O", 0.3047, 0.5268, 0.7499], ["P", 0.8268, 0.924, 0.4611], ["O", 0.6234, 0.336, 0.6769], ["Si", 0.8046, 0.2676, 0.5703]]}, "structure_after_r2scan": {"lattice_angstrom": [[10.88, 0.0, 0.0], [0.0, 10.88, 0.0], [0.0, 0.0, 33.368]], "sites_fractional": [["Si", 0.0139, 0.0203, 0.4039], ["Si", 0.2169, 0.2135, 0.3985], ["Si", 0.0283, 0.5383, 0.4089], ["Si", 0.232, 0.7367, 0.4028], ["Si", 0.5759, 0.9944, 0.427], ["Si", 0.7016, 0.2286, 0.4088], ["Si", 0.511, 0.5355, 0.4081], ["Si", 0.728, 0.7236, 0.407], ["Si", 0.1223, 0.3803, 0.3679], ["Si", 0.3775, 0.1224, 0.366], ["Si", 0.1195, 0.8777, 0.3644], ["Si", 0.3732, 0.6285, 0.364], ["Si", 0.6169, 0.3848, 0.3694], ["Si", 0.863, 0.1322, 0.3696], ["Si", 0.6205, 0.8739, 0.3684], ["Si", 0.8755, 0.6243, 0.3666], ["Si", 0.9958, 0.2497, 0.3275], ["Si", 0.2495, 0.9999, 0.326], ["Si", 0.9962, 0.7507, 0.3255], ["Si", 0.2516, 0.4971, 0.326], ["Si", 0.4988, 0.2544, 0.3272], ["Si", 0.7488, 0.998, 0.3276], ["Si", 0.5001, 0.7522, 0.3256], ["Si", 0.7492, 0.4985, 0.3269], ["Si", 0.125, 0.125, 0.2853], ["Si", 0.375, 0.375, 0.2853], ["Si", 0.125, 0.625, 0.2853], ["Si", 0.375, 0.875, 0.2853], ["Si", 0.625, 0.125, 0.2853], ["Si", 0.875, 0.375, 0.2853], ["Si", 0.625, 0.625, 0.2853], ["Si", 0.875, 0.875, 0.2853], ["Si", 0.0, 0.0, 0.2445], ["Si", 0.25, 0.25, 0.2445], ["Si", 0.0, 0.5, 0.2445], ["Si", 0.25, 0.75, 0.2445], ["Si", 0.5, 0.0, 0.2445], ["Si", 0.75, 0.25, 0.2445], ["Si", 0.5, 0.5, 0.2445], ["Si", 0.75, 0.75, 0.2445], ["Si", 0.125, 0.375, 0.2038], ["Si", 0.375, 0.125, 0.2038], ["Si", 0.125, 0.875, 0.2038], ["Si", 0.375, 0.625, 0.2038], ["Si", 0.625, 0.375, 0.2038], ["Si", 0.875, 0.125, 0.2038], ["Si", 0.625, 0.875, 0.2038], ["Si", 0.875, 0.625, 0.2038], ["Si", 0.0, 0.25, 0.163], ["Si", 0.25, 0.0, 0.163], ["Si", 0.0, 0.75, 0.163], ["Si", 0.25, 0.5, 0.163], ["Si", 0.5, 0.25, 0.163], ["Si", 0.75, 0.0, 0.163], ["Si", 0.5, 0.75, 0.163], ["Si", 0.75, 0.5, 0.163], ["Si", 0.125, 0.125, 0.1223], ["Si", 0.375, 0.375, 0.1223], ["Si", 0.125, 0.625, 0.1223], ["Si", 0.375, 0.875, 0.1223], ["Si", 0.625, 0.125, 0.1223], ["Si", 0.875, 0.375, 0.1223], ["Si", 0.625, 0.625, 0.1223], ["Si", 0.875, 0.875, 0.1223], ["Si", 0.0029, 0.9927, 0.0798], ["Si", 0.2609, 0.2412, 0.0843], ["Si", 0.9959, 0.5019, 0.0834], ["Si", 0.2546, 0.7477, 0.0791], ["Si", 0.5003, 0.999, 0.0817], ["Si", 0.7575, 0.2441, 0.0802], ["Si", 0.502, 0.4956, 0.0806], ["Si", 0.7541, 0.7504, 0.0821], ["Si", 0.1222, 0.3609, 0.0517], ["Si", 0.3778, 0.1217, 0.0387], ["Si", 0.1312, 0.8746, 0.0358], ["Si", 0.3726, 0.6117, 0.0377], ["Si", 0.6389, 0.3783, 0.0403], ["Si", 0.8735, 0.1061, 0.0372], ["Si", 0.6228, 0.8705, 0.0431], ["Si", 0.8801, 0.6301, 0.0404], ["Si", 0.0178, 0.236, 0.0077], ["Si", 0.2328, 0.0301, 0.9951], ["Si", 0.039, 0.7114, 0.9993], ["Si", 0.2184, 0.4852, 0.0058], ["Si", 0.5346, 0.2254, 0.004], ["Si", 0.7245, 0.9948, 0.9962], ["Si", 0.5208, 0.7273, 0.0033], ["Si", 0.7295, 0.5414, 0.9992], ["Si", 0.9958, 0.2818, 0.8837], ["N", 0.0784, 0.7109, 0.8754], ["O", 0.758, 0.2881, 0.9624], ["O", 0.1142, 0.2056, 0.7885], ["O", 0.8701, 0.0983, 0.5686], ["Si", 0.0125, 0.6184, 0.6425], ["O", 0.2744, 0.05, 0.8755], ["O", 0.1455, 0.6358, 0.6642], ["P", 0.2129, 0.1207, 0.7652], ["O", 0.5297, 0.2897, 0.957], ["P", 0.9042, 0.8031, 0.7819], ["O", 0.802, 0.9887, 0.891], ["P", 0.6453, 0.2135, 0.9417], ["O", 0.4515, 0.4117, 0.6383], ["O", 0.918, 0.3336, 0.5732], ["O", 0.8893, 0.3633, 0.9047], ["O", 0.8887, 0.6648, 0.7721], ["O", 0.2243, 0.8546, 0.8326], ["O", 0.0571, 0.3193, 0.4913], ["N", 0.3186, 0.3435, 0.4942], ["P", 0.6991, 0.3182, 0.4977], ["O", 0.9519, 0.4827, 0.446], ["P", 0.2018, 0.7013, 0.701], ["Si", 0.3159, 0.9717, 0.8351], ["O", 0.731, 0.9994, 0.4389], ["O", 0.0294, 0.5197, 0.608], ["O", 0.7582, 0.9001, 0.9579], ["N", 0.4904, 0.9576, 0.4639], ["O", 0.8197, 0.9447, 0.5044], ["O", 0.8217, 0.4641, 0.7371], ["O", 0.2468, 0.3886, 0.9653], ["N", 0.6288, 0.112, 0.9795], ["N", 0.9791, 0.3494, 0.9764], ["N", 0.7426, 0.7352, 0.6361], ["N", 0.845, 0.8554, 0.5748], ["Si", 0.026, 0.4374, 0.5687], ["N", 0.2917, 0.9734, 0.9485], ["O", 0.1254, 0.6482, 0.7382], ["P", 0.7391, 0.6333, 0.6703], ["O", 0.6232, 0.6274, 0.423], ["O", 0.2394, 0.9662, 0.4841], ["O", 0.004, 0.0369, 0.6911], ["O", 0.4525, 0.9196, 0.8374], ["N", 0.3412, 0.6902, 0.7042], ["O", 0.5285, 0.6928, 0.8398], ["O", 0.1572, 0.3736, 0.5595], ["P", 0.3437, 0.8247, 0.9436], ["O", 0.4828, 0.0569, 0.9097], ["N", 0.2647, 0.9225, 0.5629], ["O", 0.1295, 0.0057, 0.7565], ["O", 0.1964, 0.154, 0.5301], ["Si", 0.763, 0.5996, 0.7526], ["O", 0.1196, 0.2897, 0.9112], ["O", 0.2984, 0.0669, 0.7988], ["N", 0.662, 0.522, 0.6531], ["O", 0.4053, 0.7144, 0.5732], ["O", 0.8434, 0.77, 0.9017], ["Si", 0.5042, 0.8126, 0.8675], ["O", 0.0984, 0.4374, 0.7836], ["O", 0.7944, 0.7838, 0.4489], ["O", 0.4955, 0.4716, 0.8204], ["N", 0.7815, 0.1302, 0.6811], ["P", 0.5424, 0.5892, 0.8069], ["O", 0.43, 0.4935, 0.4472], ["N", 0.1328, 0.6379, 0.4208], ["O", 0.3151, 0.2026, 0.93], ["O", 0.1136, 0.5827, 0.9934], ["O", 0.5681, 0.3768, 0.4885], ["Si", 0.9545, 0.4305, 0.491], ["P", 0.8938, 0.0607, 0.6607], ["P", 0.48, 0.6913, 0.5312], ["O", 0.4335, 0.5375, 0.5217], ["P", 0.7425, 0.2575, 0.6618], ["O", 0.2492, 0.741, 0.9589], ["N", 0.147, 0.1662, 0.9809], ["O", 0.6825, 0.5847, 0.7938], ["P", 0.8498, 0.8143, 0.6184], ["O", 0.5814, 0.1364, 0.4084], ["N", 0.7044, 0.6743, 0.7143], ["Si", 0.4124, 0.5829, 0.7311], ["O", 0.8074, 0.8648, 0.8039], ["N", 0.6186, 0.8381, 0.8971], ["O", 0.2745, 0.1788, 0.7319], ["O", 0.037, 0.4156, 0.7069], ["O", 0.5037, 0.4835, 0.7096], ["O", 0.7349, 0.251, 0.6156], ["O", 0.3224, 0.8148, 0.4305], ["O", 0.7291, 0.249, 0.4568], ["O", 0.9875, 0.5168, 0.5287], ["P", 0.9261, 0.0419, 0.9073], ["P", 0.9096, 0.4507, 0.6997], ["O", 0.039, 0.973, 0.5306], ["O", 1.0, 0.7548, 0.9553], ["Si", 0.1862, 0.0053, 0.5286], ["P", 0.1354, 0.3311, 0.8123], ["P", 0.8651, 0.3757, 0.951], ["O", 0.6735, 0.1981, 0.8996], ["N", 0.3654, 0.7698, 0.5085], ["P", 0.1989, 0.2653, 0.9486], ["O", 0.4627, 0.8247, 0.9691], ["P", 0.4272, 0.4329, 0.4907], ["P", 0.2826, 0.7814, 0.553], ["O", 0.8495, 0.9271, 0.6501], ["O", 0.8085, 0.504, 0.9566], ["Si", 0.9936, 0.7836, 0.9084], ["O", 0.483, 0.6506, 0.7689], ["O", 0.8481, 0.3506, 0.671], ["N", 0.6218, 0.6337, 0.984], ["N", 0.8934, 0.5782, 0.6739], ["Si", 0.1838, 0.5537, 0.7713], ["O", 0.1924, 0.6397, 0.8122], ["O", 0.9537, 0.9504, 0.444], ["O", 0.9801, 0.7566, 0.6281], ["O", 0.034, 0.8054, 0.8039], ["O", 0.0178, 0.3362, 0.84], ["Si", 0.3597, 0.884, 0.4722], ["P", 0.7437, 0.8681, 0.9117], ["Si", 0.0583, 0.9336, 0.7211], ["O", 0.9643, 0.138, 0.8751], ["P", 0.3513, 0.0687, 0.9146], ["Si", 0.189, 0.2976, 0.5186], ["O", 0.9417, 0.8638, 0.7408], ["P", 0.1287, 0.7481, 0.8343], ["O", 0.1179, 0.121, 0.419], ["N", 0.7023, 0.2425, 0.5359], ["O", 0.2519, 0.3369, 0.8333], ["O", 0.801, 0.4188, 0.4959], ["Si", 0.9013, 0.9669, 0.5479], ["O", 0.9175, 0.0979, 0.9473], ["P", 0.5492, 0.4411, 0.6664], ["O", 0.1751, 0.6998, 0.5572], ["O", 0.3798, 0.8016, 0.8991], ["O", 0.1506, 0.838, 0.6991], ["O", 0.0202, 0.9354, 0.9036], ["O", 0.3095, 0.5006, 0.7552], ["P", 0.8245, 0.9189, 0.4605], ["O", 0.621, 0.3056, 0.6794], ["Si", 0.8076, 0.2334, 0.5718]]}, "definitions": "The barrier for holes is the channel's valence edge less the insulator's, and that for electrons is the insulator's conduction edge less the channel's. By our own rule, the glass's valence edge passes over one filled level for every 20 anions, which in oxides usually puts it 0.2 to 0.7 eV under the highest, and with nitrogen can put it further. Its conduction edge passes over up to as many empty levels that are spread over fewer than ten atoms.", "notes_on_the_results": {"why_null": "Most of this design's stacks have no gap, so charge can cross their interfaces and pin the line-up. The mean barriers are left null, as are those of each stack with no gap."}, "run_times": ["r²SCAN and HSE06 on the channel's crystal in our DFT code (8 atoms): 26 s on 16 vCPUs (Intel Xeon).", "melt, quench and vibrations of the glass with PET-MAD, 6 runs (114 atoms): 2,068 to 2,422 s each on 4 vCPUs (AMD EPYC).", "r²SCAN relaxation of the glass in our DFT code, 4 runs (114 atoms): 486 to 1,021 s each on 16 vCPUs (AMD EPYC, Intel Xeon).", "levels of the glass in our DFT code, once with HSE06 and twice with dielectric-dependent PBE0, 4 runs (114 atoms): 433 to 533 s each on 16 vCPUs (Intel Xeon).", "r²SCAN relaxation of the glass in our DFT code, with no result, 2 runs: 834 to 1,367 s each on 16 vCPUs (AMD EPYC, Intel Xeon).", "melt and quench of the insulator on the channel with PET-MAD, 10 runs (226 atoms): 649 to 1,453 s each on 16 vCPUs (AMD EPYC, Intel Xeon).", "r²SCAN relaxation of the stack in our DFT code, 10 runs (226 atoms): 111 to 513 s each on 16 vCPUs (AMD EPYC, Intel Xeon)."]}